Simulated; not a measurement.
{"formula": "MnO", "space_group": "Fm-3m", "property": "the electronic and static permittivities, Born charges and optical vibrations at Γ", "method": {"name": "the dielectric response, starting from the crystal as relaxed in revPBE+D3", "program": "our DFT code", "run_in": "revPBE+D3", "as_run": ["Our DFT code calculated the response to a field and the vibrations at Γ by perturbation theory in revPBE+D3, for the relaxed crystal, in its magnetic order and averaged over that order's domains."], "by_quantity": ["birefringence: revPBE+D3, of the electrons alone, at long wavelengths; in size", "refractive index: revPBE+D3, of the electrons alone, at long wavelengths"], "in_general": "Perturbation theory gives the electronic permittivity and, except in most magnets, the Born charges. Where it can't take the ground state's functional, another stands in. Harmonic vibrations give the ions' part. Against measurements, r²SCAN's electronic permittivity was typically 5% off (HSE06's 2%), at worst 31% high or 66% low, and the top frequency 3%. Across 120 crystals, r²SCAN's static permittivity was typically 4% off below 20, and 21% above. Our DFT code gives the electrons' response and force constants. A repeat uses VASP. Our own scripts take slopes where runs give only forces or Berry phases, impose symmetry and sum rules, find the modes, and apply Gonze and Lee's formulas."}, "notes": ["Our DFT code calculated the response to a field and the vibrations at Γ by perturbation theory in revPBE+D3, for the relaxed crystal, in its magnetic order and averaged over that order's domains."], "caution": "Some of these results are doubtful; see the notes after them.", "values": {"electronic_permittivity": 7.71, "static_permittivity": 50.0, "refractive_index": 2.778, "birefringence": 0, "lowest_optical_vibration_at_Γ_in_cm⁻¹": 169, "highest_vibration_at_Γ_without_the_longitudinal_shift_in_cm⁻¹": 169, "highest_vibration_at_Γ_with_the_longitudinal_shift_in_cm⁻¹": 431}, "structure": {"cell": {"a": 4.457}, "sites": [["Mn", "4a", 0, 0, 0], ["O", "4b", 0.5, 0.5, 0.5]], "relaxed_in": "revPBE+D3", "starting_structure": "a measured one from the Crystallography Open Database"}, "notes_on_the_results": {"notes": ["Electronic permittivity ε∞, with the ions held: 7.71. Well below the gap and above the vibrations, the mean gives a refractive index of 2.778.", "Born charges in e, as means over directions: Mn +2.60, O −2.60.", "Static permittivity, with the ions free and the cell held: 50.0. The ions' part comes from the vibration at 169 cm⁻¹, whose kinetic energy is 77% O and 23% Mn.", "Optical vibrations at Γ, without the longitudinal shift, in cm⁻¹: 169* (×3). Those marked * are infrared-active. With the field that a long polar wave brings, the highest frequency in any direction is 431 cm⁻¹."], "on_the_method": {"caveats": ["D3's coefficients change steeply with this crystal's size, which may have given it a false cell, energy, modulus or magnetic order."]}}, "run_times": {"this_calculation": ["Our DFT code, revPBE+D3 DFPT Γ-point phonons, permittivity and Born charges with their ground state (4 atoms, 432 k-points, 576-point k-mesh for the field's response in a reduced basis, spin-polarised): 3.6 min on 4 vCPUs (Intel Xeon)."]}}